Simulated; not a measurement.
{"formula": "C26H18Br2Cl2CuN4O6S2", "space_group": "P-1", "property": "orbital make-up of the electronic states", "method": {"name": "r²SCAN+rVV10, with Löwdin's projections of the states", "program": "our DFT code", "known_error": "In our tests on 61 crystals, our DFT code and VASP agreed within 0.05 eV on a centre and 1 point on a share nine times in ten, but another choice of orbitals often changes a share by 10 to 60% of itself, and typically moves a centre by 0.1 eV, or by 0.3 for an early metal's d and 0.7 for a metal's p."}, "notes": ["Our DFT code projects the states on free atoms' orbitals, made orthogonal by Löwdin's method, and our own script averages over energy, so counts and shares are approximate.", "A shell's centre is the mean energy of the middle 80% of its filled states, over all its element's atoms, and its marks are the means around their 10% and 90% points. Its count includes its share of the bonds, so a formally empty shell has one too.", "Energies are from the valence-band top, and states are counted down to −12 eV. A shell may have gaps between its marks, so its centre is a mean and needn't be a level. Weight in a distant band can pull a mark far out, and the centre too.", "The shares of the highest filled and the lowest empty state are means over any states that are degenerate with them. Those within 0.3 eV can differ, since a flatter band nearby can outweigh that state.", "The rest of the states lies in shells that aren't named, such as most elements' outer s, or in no orbital, as between the atoms. Most metals' empty p shells aren't projected on, so their neighbours' counts and shares take in part of that weight.", "These states are calculated without spin–orbit coupling, which would split Br 4p.", "The remaining notes are on the crystal's structure and ground state.", "Without a U, the gap in r²SCAN+rVV10 of a compound with moments on an open d shell can be several times too narrow.", "r²SCAN+rVV10 can choose the wrong magnetic order, or give one to a crystal that really has none."], "caution": "Some of these results are doubtful; see the notes after them.", "values": {"filled_shells": {"N 2p": {"electrons_per_atom": 3.5, "centre_eV": -5.81, "lower_mark_eV": -9.9, "upper_mark_eV": -1.7}, "H 1s": {"electrons_per_atom": 0.7, "centre_eV": -6.58, "lower_mark_eV": -10.3, "upper_mark_eV": -3.8}, "Cu 3d": {"electrons_per_atom": 9.3, "centre_eV": -2.74, "lower_mark_eV": -5.1, "upper_mark_eV": -1.4}, "C 2p": {"electrons_per_atom": 2.7, "centre_eV": -5.41, "lower_mark_eV": -9.9, "upper_mark_eV": -1.6}, "O 2p": {"electrons_per_atom": 4.7, "centre_eV": -4.44, "lower_mark_eV": -8.0, "upper_mark_eV": -2.2}, "S 3p": {"electrons_per_atom": 1.5, "centre_eV": -7.96, "lower_mark_eV": -11.0, "upper_mark_eV": -4.6}, "Br 4p": {"electrons_per_atom": 5.0, "centre_eV": -2.87, "lower_mark_eV": -5.9, "upper_mark_eV": -1.4}, "Cl 3p": {"electrons_per_atom": 5.1, "centre_eV": -3.43, "lower_mark_eV": -6.8, "upper_mark_eV": -1.7}}, "shares_within_0.3_eV_of_the_valence_band_top_percent": {"C 2p": 43, "O 2p": 21, "N 2p": 9, "Cl 3p": 9, "Cu 3d": 8, "Br 4p": 5, "H 1s": 1, "the rest": 4}, "shares_within_0.3_eV_of_the_conduction_band_bottom_percent": {"Cu 3d": 54, "O 2p": 17, "N 2p": 12, "C 2p": 4, "H 1s": 2, "the rest": 10}, "shares_of_the_highest_filled_state_percent": {"C 2p": 33, "O 2p": 23, "N 2p": 15, "Cu 3d": 14, "Cl 3p": 7, "Br 4p": 2, "H 1s": 1, "the rest": 5}, "shares_of_the_lowest_empty_state_percent": {"Cu 3d": 56, "O 2p": 17, "N 2p": 12, "C 2p": 3, "H 1s": 2, "the rest": 10}, "other_spins_edge_below_the_valence_band_top_eV": 0.03, "other_spins_edge_above_the_conduction_band_bottom_eV": 0.64, "top_and_bottom_have_opposite_spins": true}, "structure": {"cell": {"a": 7.886, "b": 8.114, "c": 11.703, "alpha": 95.5, "beta": 90.03, "gamma": 113.87}, "sites": [["N", "2i", 0.2381, 0.2049, 0.9897], ["N", "2i", 0.2884, 0.2695, 0.8812], ["H", "2i", 0.0754, 0.4052, 0.3567], ["H", "2i", 0.087, 0.5565, 0.1822], ["H", "2i", 0.1388, 0.6074, 0.9833], ["H", "2i", 0.1495, 0.912, 0.6338], ["H", "2i", 0.1656, 0.2335, 0.8346], ["H", "2i", 0.362, 0.919, 0.974], ["H", "2i", 0.3678, 0.1015, 0.495], ["H", "2i", 0.3927, 0.5406, 0.762], ["H", "2i", 0.4926, 0.3935, 0.0525], ["Cu", "1a", 0, 0, 0], ["C", "2i", 0.0142, 0.5813, 0.8142], ["C", "2i", 0.0199, 0.6668, 0.7157], ["C", "2i", 0.1384, 0.6723, 0.9066], ["C", "2i", 0.1463, 0.8439, 0.7095], ["C", "2i", 0.2109, 0.0645, 0.2155], ["C", "2i", 0.2233, 0.0247, 0.3299], ["C", "2i", 0.266, 0.8496, 0.9019], ["C", "2i", 0.2683, 0.9337, 0.8032], ["C", "2i", 0.3554, 0.2264, 0.1842], ["C", "2i", 0.3643, 0.134, 0.4077], ["C", "2i", 0.3659, 0.2806, 0.0713], ["C", "2i", 0.4969, 0.7085, 0.6267], ["C", "2i", 0.4996, 0.3376, 0.264], ["O", "2i", 0.0749, 0.9574, 0.1461], ["O", "2i", 0.4178, 0.223, 0.6928], ["O", "2i", 0.4236, 0.7915, 0.1258], ["S", "2i", 0.4101, 0.1656, 0.8054], ["Br", "2i", 0.0316, 0.8144, 0.3769], ["Cl", "2i", 0.3194, 0.5722, 0.5287]], "relaxed_in": "r²SCAN+rVV10", "starting_structure": "a measured one from the Crystallography Open Database"}, "ground_state": {"method": "r²SCAN+rVV10", "program": "our DFT code", "energy_above_hull_meV_per_atom": 362, "magnetic_order": "ferromagnetic", "kind_of_order_is_decided_in_this_method": false}, "notes_on_the_results": {"notes": ["What a shell has below the lowest energy that is counted, as in the 2s bands of N, O and F, is left out, so its count can be short. That limit may run through a band here, so the marks and centres of H 1s and S 3p may depend on it.", "The remaining notes are on the crystal's structure and ground state.", "The magnetic order is undecided, since the lowest states are too close to rank with confidence. The spins lie 7.9 Å or more apart and hardly couple, so they would be paramagnetic at all but the lowest temperatures.", "The gap depends on the order: in r²SCAN+rVV10 and on the same k-points, another state, with opposed spins and no net moment, has a gap that is 0.08 eV wider."]}, "run_times": {"this_property": ["Our DFT code, r²SCAN+rVV10 single point with density of states (61 atoms, 48 k-points, 320-point k-mesh for the density of states, spin-polarised): 10 min on 16 vCPUs (Intel Xeon)."]}}